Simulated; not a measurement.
{"material": "amorphous Ge₂₅As₁₇Se₄₄Te₁₄", "nominal_atomic_percent": {"As": 17.0, "Ge": 25.0, "Se": 44.0, "Te": 14.0}, "how_its_cells_were_made": "A learned potential (a NEP) cooled 6 melts of about 100 atoms (starting temperature 1200 K) at 0.7 K/ps, under 0.3 GPa, and another, PET-MAD, annealed them. VASP, in r²SCAN+rVV10 without spin, then relaxed each glass's atoms and volume at 0 K. The melts were cooled under a load, which was chosen to bring six trial glasses near their measured densities. So fast a quench leaves more disorder than a real glass has, and the composition may really crystallise or unmix.", "cell": "Number 1 of 6. One cell's values scatter about the glass's.", "atoms_in_the_cell": {"As": 16, "Ge": 24, "Se": 43, "Te": 14}, "structure": {"method": "A learned potential's quench, last relaxed in r²SCAN+rVV10 by our DFT code.", "cubic_cell_side_angstrom": 14.333, "positions_angstrom": {"As": [[8.9, 0.46, 1.32], [0.66, 1.11, 6.41], [10.6, 6.54, 7.18], [1.62, 13.79, 4.84], [0.39, 14.3, 2.67], [12.87, 4.5, 5.1], [10.65, 12.72, 3.96], [5.69, 2.72, 8.17], [12.36, 12.82, 10.78], [7.06, 1.85, 13.59], [9.02, 4.8, 12.83], [7.24, 13.03, 2.03], [13.96, 12.4, 5.39], [13.05, 13.1, 7.67], [7.18, 4.26, 0.02], [14.06, 5.12, 1.98]], "Ge": [[7.15, 4.51, 5.67], [0.89, 3.72, 11.31], [0.96, 4.85, 5.32], [6.11, 10.23, 4.26], [6.25, 13.23, 9.78], [12.66, 9.78, 6.99], [8.77, 12.58, 11.24], [4.66, 0.56, 8.95], [3.83, 8.84, 2.73], [6.11, 2.32, 2.98], [6.96, 13.55, 4.39], [8.99, 11.44, 2.63], [14.25, 6.77, 8.62], [12.67, 8.4, 0.45], [12.57, 0.92, 10.11], [5.7, 2.67, 11.76], [0.57, 3.11, 0.63], [14.13, 7.69, 4.06], [7.24, 9.75, 9.51], [0.87, 10.76, 1.37], [8.95, 8.06, 0.58], [12.11, 3.23, 12.75], [7.42, 6.91, 8.42], [0.14, 10.11, 12.12]], "Se": [[8.52, 13.48, 9.05], [5.24, 0.82, 4.59], [8.4, 9.64, 4.03], [9.1, 7.2, 12.69], [2.21, 3.62, 13.32], [11.18, 11.59, 7.35], [5.91, 11.96, 5.82], [13.33, 5.06, 11.82], [1.09, 7.1, 6.27], [8.47, 2.36, 2.8], [12.12, 8.82, 4.92], [9.08, 10.24, 10.93], [0.31, 7.01, 0.58], [6.65, 13.11, 12.15], [10.66, 4.01, 0.07], [11.7, 0.77, 7.89], [1.87, 9.79, 13.76], [6.23, 7.74, 10.26], [11.08, 14.2, 2.14], [0.52, 1.65, 10.15], [13.35, 1.59, 13.97], [1.86, 5.26, 3.12], [7.6, 2.43, 6.73], [12.46, 8.81, 12.42], [12.29, 8.37, 8.84], [8.14, 8.94, 7.42], [1.82, 12.89, 1.29], [9.28, 5.54, 8.92], [1.59, 9.67, 3.42], [0.05, 12.5, 12.02], [5.78, 5.81, 7.13], [4.77, 8.39, 4.89], [10.86, 2.32, 10.97], [3.83, 1.42, 11.07], [7.23, 2.88, 9.98], [5.34, 11.09, 9.24], [5.51, 4.44, 3.89], [1.82, 1.83, 2.25], [12.87, 10.66, 1.34], [10.98, 7.29, 1.7], [5.08, 10.82, 2.2], [0.54, 10.72, 6.91], [9.14, 13.95, 5.35]], "Te": [[12.98, 2.0, 4.6], [10.72, 13.32, 12.76], [12.46, 4.65, 7.69], [7.0, 6.92, 2.03], [9.32, 5.62, 4.86], [2.54, 7.11, 11.64], [4.54, 7.07, 0.8], [5.45, 5.16, 12.57], [4.94, 1.62, 0.77], [9.45, 10.59, 0.2], [2.42, 3.07, 6.49], [2.59, 5.06, 9.81], [1.58, 9.21, 10.09], [2.67, 13.63, 8.04]]}}, "density": {"method": "The volume that VASP's r²SCAN+rVV10 gave after the learned potential's quench.", "known_error": "It was about 4% under the measured density in 32 chalcogenide glasses and films.", "g_per_cm3": 4.58}, "thermal_conductivity": {"method": "Calculated by the harmonic theory of Allen and Feldman, in r²SCAN+rVV10 without spin, by our plane-wave PAW DFT code. That relaxed the cell's atoms again at its volume, to 0.003 eV/Å, and found its force constants by perturbation theory, at 300 eV and Γ. They were interpolated to 4×4×4 wavevectors, with the long-ranged forces of the Born charges. A mode's diffusivity sums its couplings to the others by the heat flux, and we gave that sum's delta function a Gaussian's standard deviation of 0.39 meV, which is four spacings of the lower half of the modes. The modes have Bose–Einstein statistics, and the structure is frozen at every temperature. Anharmonicity, the long free paths of sound waves, any electrons' heat and a film's interfaces are left out.", "known_error": "It usually reads low, and it failed its check on changes. For about 35 chalcogenide glasses and films at room temperature, it gave a median of about 0.75 of the measured value, and 0.6 to 1.15 for eight in ten. Most bulk selenides read about 0.7, as did Ge₂Sb₂Te₅, the best-measured film, while one laboratory's films and two Te-rich glasses mostly read high. It followed the changes among bulk Ge–Ga–Se glasses, but among like tellurides it did worse than assuming none. Other temperatures are unchecked, and many such glasses soften or crystallise below 600 K.", "at_300_k_w_per_m_k": 0.151, "along_x_y_and_z_at_300_k_w_per_m_k": [0.11, 0.201, 0.142], "by_temperature_w_per_m_k": {"100 K": 0.137, "150 K": 0.145, "200 K": 0.148, "250 K": 0.15, "300 K": 0.151, "400 K": 0.152, "500 K": 0.153, "600 K": 0.153}}, "dielectric_response": {"method": "Perturbation theory in r²SCAN+rVV10 by our DFT code, on one shifted k-point, with the ions' part from the harmonic modes at Γ. One soft mode can dominate that part in a cell.", "known_error": "These weren't checked against measurements, and defect levels in a quenched cell's gap can inflate them. In 99 chalcogenide cells the electronic constant was a median 6% above that of a method in VASP, and the static one 9%.", "electronic_dielectric_constant": 8.85, "static_dielectric_constant": 14.5, "mean_born_charges_e": {"As": 0.97, "Ge": 2.38, "Se": -1.42, "Te": -0.82}}, "run_times": ["r²SCAN+rVV10 relaxation, perturbation theory with a field and Allen–Feldman sums in our DFT code (97 atoms): 1,009 s on 16 vCPUs (AMD EPYC)."]}